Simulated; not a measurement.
{"title": "A matched pair for the selective deposition of ZrO₂: Zr(NMe₂)₄, with SiMe₂(NMe₂)₂ as the inhibitor, on Cu(111) and on SiO₂", "precursor": "Zr(NMe₂)₄ [tetrakis(dimethylamido)zirconium]", "inhibitor": "SiMe₂(NMe₂)₂ [bis(dimethylamino)dimethylsilane]", "co-reactant": "H₂O [water]", "series": ["Selective deposition: each precursor, after SiMe₂(NMe₂)₂ [bis(dimethylamino)dimethylsilane], on two surfaces. The first is bare Cu(111), and the second is amorphous SiO₂ with 4.1 OH per nm²", "Selective deposition: Zr(NMe₂)₄ [tetrakis(dimethylamido)zirconium], after each inhibitor, on two surfaces. The first is bare Cu(111), and the second is amorphous SiO₂ with 4.1 OH per nm²"], "method": "Plane-wave PAW DFT, on periodic slabs. Learned potentials quenched any glass and proposed the poses and paths, and r²SCAN+rVV10 refined the lowest, so it gives the structures, bond lengths and charges. The other functionals' energies are single points on those structures, with hybrids only where the slab has a gap. A lower pose or path may exist, and only a few sorts of first reaction were searched. On a layer those were up to three sorts at what is left of the surface, and one attack on the inhibitor.", "known_errors": "Such calculations failed our test of whether they predict a measured selectivity. A kinetic rule, which we fixed beforehand, turned their energies into a call of growth on one surface, on the other, or with no selectivity. It was right for 22 of 50 published cases (44%), where always saying “no selectivity” is right for 25. Of the 25 selective cases it got 6 and had 3 backwards, and it called 9 of the other 25 selective. Where all the functionals agreed it was right for 19 of 38. On 24 further cases it got 11, as does that same guess. This tests the slabs, the energies and that rule together, and says nothing of any one energy's accuracy. The simpler comparisons of rates that are given here weren't tested themselves, and neither they nor the methods' agreement should be read as a forecast of whether or where a film grows. Each surface is one small, ideal patch, which is taken to stay as it is. A rate is that of the most reactive site that was found, however scarce, so a face with few such sites can seem as reactive as one with many. Steps, grain boundaries, dirt, later reactions, the precursor's decomposition in the gas and the growth of nuclei are left out, so a ratio of first steps' rates isn't a film's selectivity. This method's transition states missed our check against measurements: r²SCAN+rVV10 put 18 of 19, mostly of small molecules on silicon and metals, lower against the gas than experiments do, and was off by 0.38 eV on average (76% of their mean size, or 3.7 decades in a rate at 250 °C), and rev-vdW-DF2 by 0.30 eV (59%). A second check judged r²SCAN+rVV10's mean errors by pass marks that we fixed beforehand. Its measurements are mostly of small molecules, and its desorptions mostly of weakly bound ones, near 200 K. The 55 free-energy barriers to desorption from metals were 22% off, mostly too high, which passes, but is no better than guessing one value for all (rev-vdW-DF2 was 30% off, mostly too low, and misses). Without Au and Ag r²SCAN+rVV10's error is 32%, which would miss. The 31 on bare oxides and graphite were 18% off, which passes (rev-vdW-DF2 was 29% off, and misses). The 20 prefactors of desorption were 1.5 decades off, mostly too high, which only just passes, but is no better than guessing one value for all. The 16 free-energy barriers to a first reaction on metals were 26% off, mostly too low, which misses (rev-vdW-DF2 was 26% off, mostly too low, and misses). The 14 free-energy barriers to a layer's decomposition on metals were 51% off, mostly too high, which misses, and is no better than guessing one value for all (rev-vdW-DF2 was 50% off, and misses). The worst was four times too high, in a perfect layer that left its fragments no free site, and 3 more layers gave no value. The 10 chances that a precursor reacts at a collision were 4.2 decades off, too high in 8, which misses, and is no better than guessing one value for all (rev-vdW-DF2 was 4.0 decades off, too high in 8, and misses). About half of those references are our estimates from the dose that saturates a face, whereas the calculation is for its best site. The 12 chances that H₂ or CH₄ reacts at a collision with a metal were 1.6 decades off, too high in 12, which passes (rev-vdW-DF2 was 1.0 decades off, too high in 10, and passes). The 43 full layers' densities were 27% off, which misses. On metals the outcome was right for 42 of 43 molecules that react on heating, and 18 of 27 that leave whole, which misses. Another 5 of its slowest cases hadn't ended. No rate was checked for a precursor of Mo, Ru or Hf, on a native oxide, or for any precursor on a layer. The SiO₂ slab isn't in its lowest form. The values here count from the slab as it was prepared, unless they say otherwise.", "definitions": "Energies are electronic ones, in eV, with no zero-point term. A binding energy, a top and a reaction energy count from the surface and the molecule apart, and are negative where they lie lower. A reaction's top is its highest saddle, or what stands in for one, and its products may lie higher still. Its barrier is that top above the whole molecule's bound state, as it's given. No barrier was searched between that state and the gas or a path's start, so the desorption barrier is taken as the binding's size. A reaction's values are those of the site where its path was followed, and its product may lie lower at another. A table of the fastest reaction's rates takes each method's own fastest at each temperature. But on a layer each reaction's way in from the gas was followed too, and gives the top where it's the harder step. A layer's loss counts from the intact layer, with any co-reactant apart. It's that of one of the better-held molecules, so a weaker one may go sooner, and the last ones later. A method that has no value for it is given r²SCAN+rVV10's in the fates. Those and the uptakes are a freshly dosed layer's, before any co-reactant. A star marks what is bound to the surface, and ·H a molecule or ligand that has taken up a hydrogen.", "rates": {"about": "Rates are by transition-state theory, from each named method's energies on r²SCAN+rVV10's structures, with a value for each temperature. The spread is the range of the methods' logarithms. rev-vdW-DF2 and optB88-vdW are close kin, so their agreement shows little. Gases are ideal, with their translation, rigid rotation, symmetry number and spin. Calculated vibrations are r²SCAN+rVV10's harmonic ones, of the whole molecule and of the surface's light atoms that it engages. A small imaginary one counts as real, and any under 50 cm⁻¹ is raised to that. Estimated vibrations come from a rule of ours, which turns a gas's rigid motions into soft vibrations and is fitted to calculated ones, so their prefactors are only typical ones. On 919 calculated states, most of them outside that fit, it misses the free energy's thermal part by 12% on average (about 13-fold in a rate at 280 °C), and by far more with bulky ligands, so it's shifted to match a like calculated state where there is one. For a bulky precursor that is bonded or reacting on an insulator's layer, that shift instead comes from fits of ours to how tightly its structure is held, made on about 4,000 calculated states. With each face left out in turn, they miss those states' thermal part by 5% on average (about threefold in a rate at 250 °C). They're less sure in the most crowded states, and at a top that is no saddle. Every site is taken to cover 0.2 nm², to match the calculated one, to ignore its neighbours and to trap each molecule that strikes it while it's empty. Desorption follows from that by detailed balance. “At once” marks a constant over kT/h, about 10¹³ s⁻¹, where this theory fails and no spread is given. A reaction's rate is how fast an unreacted site is converted for good, if that were its only reaction. A product can fall back until its by-product leaves, or until a further step uses it up, which is assumed to take a second. Only the time that a site spends unreacted is counted, so a rate can exceed that step's. A reaction with no barrier, whose product lies below the bound molecule, is taken straight from the gas, with no wait as that molecule, so its rate is an upper limit. A layer's group that leaves as a molecule counts as lost only once it's in the gas. An H atom that splits off an arriving molecule on a metal is assumed not to return. The rate includes the wait for a molecule, so it can't exceed the collisions, and methods that all reach that limit may still differ on the barrier. Tunnelling, other conformers and a weakly bound molecule's free gliding are left out, so the spread isn't the whole error. These are single steps on an ideal face, and not rates of growth.", "celsius": [150, 250, 350], "pressures_Pa": {"precursor": 10, "inhibitor": 100, "co-reactant": 100}}, "surfaces": {"Cu(111)": {"is": "bare Cu(111)", "work_function_eV": {"r²SCAN+rVV10": 4.93}}, "SiO₂": {"is": "amorphous SiO₂ with 4.1 OH per nm²", "note": "This is one patch of 1.5 nm² of one glass, whose sites differ from each other and from other patches'. It has strained small rings, and hollows about 5 Å deep.", "slab's_band_edges_from_the_vacuum_eV": {"r²SCAN+rVV10": {"highest_filled": -8.15, "lowest_empty": -1.93}, "HSE06-D3(BJ)": {"highest_filled": -9.09, "lowest_empty": -1.75}}}}, "precursor_on_the_clean_surfaces": {"Cu(111)": {"cell": "0.88 nm², 64 atoms before the gas, 4×4 k-points and 510 eV", "doubts": ["Some of these results are doubtful; see the notes after them."], "whole_molecule": {"held_by": "2 bonds between its N and the face's Cu and 4 bonds between its Zr and the face's Cu", "shortest_distances_Å": {"its N to the face's Cu": 2.04, "its Zr to the face's Cu": 2.91}, "its_most_stretched_bond": "Zr–N, by 12%", "bader_charge_of_the_bound_molecule_e": 0.05, "binding_energy_eV": {"r²SCAN+rVV10": -2.07, "rev-vdW-DF2": -1.43, "optB88-vdW": -1.67, "spread": "0.64 eV (31%)"}, "vibrations": "calculated", "desorption": {"log10_prefactor_per_second_at_250_C": 22.5, "log10_rate_constant_per_second": {"r²SCAN+rVV10": [-1.3, 3.3, 6.3], "rev-vdW-DF2": [6.3, 9.4, 11.5], "optB88-vdW": [3.4, 7.1, 9.6], "spread": [7.6, 6.1, 5.2]}}}, "fastest_reaction_by_r²SCAN+rVV10_at_250_C": {"equation": "Zr(NMe₂)₄ → C₈H₂₃N₄Zr* + H*, by C–H scission", "doubts": ["Some of these results are doubtful; see the notes after them."], "sort": "scission of one of its C–H bonds", "lengths_at_its_top_Å": {"C–H, parting": 1.68}, "bader_charge_of_the_gas's_atoms_at_its_end_e": 0.09, "barrier_eV": {"r²SCAN+rVV10": 0.86, "rev-vdW-DF2": 0.75, "optB88-vdW": 0.82, "spread": "0.11 eV (13%)"}, "top_eV": {"r²SCAN+rVV10": -1.21, "rev-vdW-DF2": -0.68, "optB88-vdW": -0.86, "spread": "0.53 eV (44%)"}, "reaction_energy_eV": {"r²SCAN+rVV10": -1.49, "rev-vdW-DF2": -0.93, "optB88-vdW": -1.11, "spread": "0.56 eV (38%)"}, "vibrations": "calculated and estimated", "log10_prefactor_per_second_at_250_C": 14.3, "notes_on_the_results": {"doubts": ["By r²SCAN+rVV10 at 250 °C its H could return within a second, so its rate holds only if that H is carried off.", "On its path the molecule comes near its periodic image, so the values include that contact.", "Its reaction energy is that of a lower form of the product, to which no way was calculated."]}}, "log10_rate_of_the_fastest_reaction_per_site_per_second": {"r²SCAN+rVV10": [4.2, 4.1, 4.1], "rev-vdW-DF2": [4.1, 3.0, 1.9], "optB88-vdW": [4.2, 4.1, 3.3], "spread": [0.1, 1.1, 2.2]}, "other_reactions": [{"equation": "Zr(NMe₂)₄ → Zr(NMe₂)₃* + NMe₂*", "doubts": ["Some of these results are doubtful; see the notes after them."], "r²SCAN+rVV10": {"top_eV": -1.5, "reaction_energy_eV": -1.8}, "notes_on_the_results": {"doubts": ["At 250 °C its product mostly falls back.", "On its path the molecule comes near its periodic image, so the values include that contact.", "Its reaction energy is that of a lower form of the product, to which no way was calculated."]}}], "notes_on_the_results": {"doubts": ["The bound molecule comes within 2.7 Å of its periodic image, so its energy includes that contact."]}}}, "inhibitor_on_the_clean_surfaces": {"Cu(111)": {"cell": "0.88 nm², 64 atoms before the gas, 4×4 k-points and 510 eV", "whole_molecule": {"held_by": "no bond or hydrogen bond, going by distances", "shortest_distances_Å": {"its N to the face's Cu": 2.35}, "its_most_stretched_bond": "Si–N, by 3%", "bader_charge_of_the_bound_molecule_e": 0.01, "binding_energy_eV": {"r²SCAN+rVV10": -1.16, "rev-vdW-DF2": -0.77, "optB88-vdW": -0.94, "spread": "0.39 eV (34%)"}, "vibrations": "calculated", "desorption": {"log10_prefactor_per_second_at_250_C": 19.7, "log10_rate_constant_per_second": {"r²SCAN+rVV10": [6.9, 9.4, 11.0], "rev-vdW-DF2": [11.5, "at once", "at once"], "optB88-vdW": [9.5, 11.5, 12.8], "spread": [4.6, null, null]}}}, "fastest_reaction_by_r²SCAN+rVV10_at_250_C": {"equation": "SiMe₂(NMe₂)₂ → C₆H₁₇N₂Si* + H*, by C–H scission", "doubts": ["Some of these results are doubtful; see the notes after them."], "sort": "scission of one of its C–H bonds", "lengths_at_its_top_Å": {"C–H, parting": 1.96}, "bader_charge_of_the_gas's_atoms_at_its_end_e": -0.38, "barrier_eV": {"r²SCAN+rVV10": 1.09, "rev-vdW-DF2": 0.92, "optB88-vdW": 0.98, "spread": "0.17 eV (16%)"}, "top_eV": {"r²SCAN+rVV10": -0.06, "rev-vdW-DF2": 0.15, "optB88-vdW": 0.04, "spread": "0.21 eV"}, "reaction_energy_eV": {"r²SCAN+rVV10": -0.47, "rev-vdW-DF2": -0.07, "optB88-vdW": -0.18, "spread": "0.40 eV (85%)"}, "vibrations": "calculated", "log10_prefactor_per_second_at_250_C": 14.9, "notes_on_the_results": {"doubts": ["By r²SCAN+rVV10 at 250 °C its H could return within a second, so its rate holds only if that H is carried off.", "Its reaction energy is that of a lower form of the product, to which no way was calculated."]}}, "log10_rate_of_the_fastest_reaction_per_site_per_second": {"r²SCAN+rVV10": [1.8, 1.5, 1.3], "rev-vdW-DF2": [-0.7, -0.6, -0.5], "optB88-vdW": [0.6, 0.5, 0.4], "spread": [2.5, 2.1, 1.8]}, "other_reactions": [{"equation": "SiMe₂(NMe₂)₂ → SiMe₂(NMe₂)* + NMe₂*", "doubts": ["Some of these results are doubtful; see the notes after them."], "r²SCAN+rVV10": {"top_eV": 0.23, "reaction_energy_eV": -0.65}, "notes_on_the_results": {"doubts": ["At 250 °C its product mostly falls back.", "Another proposed path, which might be lower, came to nothing in DFT.", "On its path the molecule comes near its periodic image, so the values include that contact.", "Its reaction energy is that of a lower form of the product, to which no way was calculated."]}}]}, "SiO₂": {"cell": "1.45 nm², 101 atoms before the gas, 1×1 k-points and 540 eV", "whole_molecule": {"held_by": "2 hydrogen bonds between its N and the face's H", "shortest_distances_Å": {"its N to the face's H": 1.6}, "bader_charge_of_the_bound_molecule_e": 0.17, "binding_energy_eV": {"r²SCAN+rVV10": -1.3, "rev-vdW-DF2": -1.23, "optB88-vdW": -1.45, "HSE06-D3(BJ)": -1.28, "ωB97M-V": -1.21, "spread": "0.24 eV (18%)"}, "vibrations": "calculated", "desorption": {"log10_prefactor_per_second_at_250_C": 20.2, "log10_rate_constant_per_second": {"r²SCAN+rVV10": [5.7, 8.5, 10.3], "rev-vdW-DF2": [6.5, 9.1, 10.9], "optB88-vdW": [3.9, 7.0, 9.1], "HSE06-D3(BJ)": [5.9, 8.6, 10.4], "ωB97M-V": [6.7, 9.3, 11.0], "spread": [2.8, 2.3, 1.9]}}}, "fastest_reaction_by_r²SCAN+rVV10_at_250_C": {"equation": "O–H* + SiMe₂(NMe₂)₂ → O–SiMe₂(NMe₂)* + HNMe₂", "sort": "exchange of its NMe₂ with the face's O–H", "lengths_at_its_top_Å": {"O–H, parting": 1.95, "H–N, forming": 1.02, "Si–O, forming": 2.2}, "barrier_eV": {"r²SCAN+rVV10": 0.5, "rev-vdW-DF2": 0.55, "optB88-vdW": 0.45, "HSE06-D3(BJ)": 0.6, "ωB97M-V": 0.35, "spread": "0.25 eV (50%)"}, "top_eV": {"r²SCAN+rVV10": -0.8, "rev-vdW-DF2": -0.68, "optB88-vdW": -0.99, "HSE06-D3(BJ)": -0.69, "ωB97M-V": -0.86, "spread": "0.31 eV (39%)"}, "desorption_barrier_of_the_by_product_eV": {"r²SCAN+rVV10": 0.41, "rev-vdW-DF2": 0.37, "optB88-vdW": 0.54, "HSE06-D3(BJ)": 0.41, "ωB97M-V": 0.45, "spread": "0.17 eV (41%)"}, "vibrations": "calculated", "log10_prefactor_per_second_at_250_C": 11.3}, "log10_rate_of_the_fastest_reaction_per_site_per_second": {"r²SCAN+rVV10": [3.6, 2.3, 1.4], "rev-vdW-DF2": [2.3, 1.2, 0.4], "optB88-vdW": [4.6, 4.1, 2.9], "HSE06-D3(BJ)": [2.3, 1.2, 0.4], "ωB97M-V": [4.4, 2.9, 1.8], "spread": [2.3, 2.9, 2.5]}}}, "inhibitor_layers": {"Cu(111)": {"form": "a layer of SiC₆H₁₇N₂ from SiMe₂(NMe₂)₂, held by C–Cu bonds (SiMe₂(NMe₂)₂ → SiC₆H₁₇N₂* + ½ H₂)", "molecules_in_the_cell": 3, "molecules_per_nm2": 2.0, "height_Å": 6.1, "bonds_to_the_face": {"C–Cu": {"for_each_molecule": 1.7, "mean_Å": 2.16}, "N–Cu": {"for_each_molecule": 0.7, "mean_Å": 2.19}}, "share_of_the_face_hidden_from_above": 0.95, "widest_opening_from_above_Å": 1.1, "widest_opening_with_one_missing_Å": 5.5, "energy_of_adding_the_first_eV": {"r²SCAN+rVV10": -0.42, "rev-vdW-DF2": 0.03, "optB88-vdW": -0.05, "spread": "0.45 eV (107%)"}, "notes_on_the_results": {"doubts": ["By r²SCAN+rVV10 this form wouldn't be taken up in 100 s at 100 Pa and then stay for a second, between 100 and 300 °C, so the layer may not form.", "At 200 °C, with the inhibitor at 100 Pa and what it gives off at 0.1 Pa, this layer's free energy is about 1.4 eV a cell above that of the clean face, by r²SCAN+rVV10 and a lone molecule's thermal terms. So it would fill only with more of the inhibitor, or less of that gas."]}}, "SiO₂": {"form": "a layer of SiC₄H₁₂N from SiMe₂(NMe₂)₂, held by Si–O bonds, in place of some of the face's H (SiMe₂(NMe₂)₂ + H* → SiC₄H₁₂N* + C₂H₇N)", "molecules_in_the_cell": 3, "molecules_per_nm2": 2.1, "height_Å": 3.8, "bonds_to_the_face": {"Si–O": {"for_each_molecule": 1.0, "mean_Å": 1.68}}, "share_of_the_face_hidden_from_above": 0.74, "widest_opening_from_above_Å": 4.0, "widest_opening_with_one_missing_Å": 6.1, "face's_protons_left_in_the_cell": {"O–H": 3}, "energy_of_adding_the_first_eV": {"r²SCAN+rVV10": -1.47, "rev-vdW-DF2": -1.4, "optB88-vdW": -1.56, "HSE06-D3(BJ)": -1.49, "ωB97M-V": -1.41, "spread": "0.16 eV (11%)"}, "loss_by_heat": {"equation": "C₄H₁₂NOSi* + H* → C₄H₁₃NOSi", "doubts": ["Some of these results are doubtful; see the notes after them."], "top_eV": {"r²SCAN+rVV10": 2.06, "rev-vdW-DF2": 1.89, "optB88-vdW": 1.96, "HSE06-D3(BJ)": 2.03, "ωB97M-V": 2.03, "spread": "0.17 eV (8%)"}, "reaction_energy_with_the_by_product_in_the_gas_eV": {"r²SCAN+rVV10": 2.52, "rev-vdW-DF2": 2.26, "optB88-vdW": 2.59, "HSE06-D3(BJ)": 2.54, "ωB97M-V": 2.56, "spread": "0.33 eV (13%)"}, "vibrations": "calculated", "log10_rate_per_molecule_per_second": {"r²SCAN+rVV10": [-11.2, -6.6, -3.4], "rev-vdW-DF2": [-9.2, -4.9, -2.0], "optB88-vdW": [-10.5, -5.7, -2.6], "HSE06-D3(BJ)": [-10.9, -6.3, -3.2], "ωB97M-V": [-10.9, -6.3, -3.2], "spread": [2.0, 1.7, 1.4]}, "notes_on_the_results": {"doubts": ["Another proposed path, which might be lower, came to nothing in DFT.", "A path with a saddle 0.22 eV lower was passed over, for its poorer product or its other stages.", "The layer is crowded, in that its weakest molecule gains 0.5 eV less than a lone one in r²SCAN+rVV10. Any one molecule's loss can relieve that, so a fast loss may only thin the layer."]}}, "loss_by_H₂O": {"equation": "C₄H₁₂NSi* + H₂O → C₄H₁₃NOSi + H*", "doubts": ["Some of these results are doubtful; see the notes after them."], "top_eV": {"r²SCAN+rVV10": 0.93, "rev-vdW-DF2": 0.92, "optB88-vdW": 0.92, "HSE06-D3(BJ)": 1.05, "ωB97M-V": 1.04, "spread": "0.13 eV (14%)"}, "reaction_energy_with_the_by_product_in_the_gas_eV": {"r²SCAN+rVV10": 0.35, "rev-vdW-DF2": 0.25, "optB88-vdW": 0.52, "HSE06-D3(BJ)": 0.47, "ωB97M-V": 0.52, "spread": "0.27 eV (77%)"}, "vibrations": "calculated", "log10_rate_per_molecule_per_second": {"r²SCAN+rVV10": [-10.5, -8.3, -6.8], "rev-vdW-DF2": [-10.3, -8.2, -6.7], "optB88-vdW": [-10.3, -8.2, -6.7], "HSE06-D3(BJ)": [-11.8, -9.4, -7.7], "ωB97M-V": [-11.7, -9.3, -7.7], "spread": [1.5, 1.2, 1.0]}, "notes_on_the_results": {"doubts": ["The layer is crowded, in that its weakest molecule gains 0.5 eV less than a lone one in r²SCAN+rVV10. Any one molecule's loss can relieve that, so a fast loss may only thin the layer."]}}}}, "precursor_on_a_full_layer": {"Cu(111)": "It wasn't calculated, since this layer isn't shown to stay at any of these temperatures, by any of the methods.", "SiO₂": {"cell": "1.45 nm², with 152 atoms in the slab and its layer, 1×1 k-points and a cutoff of 540 eV", "whole_molecule": {"held_by": "no bond or hydrogen bond, going by distances", "shortest_distances_Å": {"its H to an inhibitor's H": 2.16}, "height_of_its_Zr_above_the_undisturbed_layer's_highest_heavy_atom_Å": 2.2, "bader_charge_of_the_bound_molecule_e": 0.01, "binding_energy_eV": {"r²SCAN+rVV10": -0.73, "rev-vdW-DF2": -0.64, "optB88-vdW": -1.0, "HSE06-D3(BJ)": -0.77, "ωB97M-V": -0.81, "spread": "0.36 eV (49%)"}, "vibrations": "estimated", "desorption": {"log10_rate_constant_per_second": {"r²SCAN+rVV10": [11.6, "at once", "at once"], "rev-vdW-DF2": [12.7, "at once", "at once"], "optB88-vdW": [8.4, 10.4, 11.8], "HSE06-D3(BJ)": [11.1, 12.6, "at once"], "ωB97M-V": [10.6, 12.3, "at once"], "spread": [4.3, null, null]}}}, "fastest_reaction_by_r²SCAN+rVV10_at_250_C": {"equation": "O–H* + Zr(NMe₂)₄ → O–Zr(NMe₂)₃* + HNMe₂", "sort": "exchange of its NMe₂ with the face's O–H", "lengths_at_its_top_Å": {"O–H, parting": 1.08, "H–N, forming": 1.47, "Zr–O, forming": 2.91}, "barrier_eV": {"r²SCAN+rVV10": 0.48, "rev-vdW-DF2": 0.68, "optB88-vdW": 0.59, "HSE06-D3(BJ)": 0.69, "ωB97M-V": 0.42, "spread": "0.27 eV (56%)"}, "top_eV": {"r²SCAN+rVV10": -0.25, "rev-vdW-DF2": 0.04, "optB88-vdW": -0.41, "HSE06-D3(BJ)": -0.08, "ωB97M-V": -0.39, "spread": "0.45 eV (180%)"}, "reaction_energy_with_the_by_product_in_the_gas_eV": {"r²SCAN+rVV10": -0.8, "rev-vdW-DF2": -0.59, "optB88-vdW": -0.95, "HSE06-D3(BJ)": -0.8, "ωB97M-V": -1.03, "spread": "0.44 eV (55%)"}, "desorption_barrier_of_the_by_product_eV": {"r²SCAN+rVV10": 0.54, "rev-vdW-DF2": 0.33, "optB88-vdW": 0.5, "HSE06-D3(BJ)": 0.32, "ωB97M-V": 0.64, "spread": "0.32 eV (59%)"}, "vibrations": "calculated and estimated", "log10_prefactor_per_second_at_250_C": 10.0}, "log10_rate_of_the_fastest_reaction_per_site_per_second": {"r²SCAN+rVV10": [-3.1, -3.5, -3.7], "rev-vdW-DF2": [-6.5, -6.3, -6.1], "optB88-vdW": [-1.1, -1.9, -2.4], "HSE06-D3(BJ)": [-5.0, -5.1, -5.0], "ωB97M-V": [-1.4, -2.1, -2.6], "spread": [5.4, 4.4, 3.7]}, "other_reactions": [{"equation": "O–[C₄H₁₂NSi]* + Zr(NMe₂)₄ → O–Zr(NMe₂)₃* + [C₄H₁₂NSi]NMe₂, where the inhibitor's group is in square brackets", "doubts": ["Some of these results are doubtful; see the notes after them."], "r²SCAN+rVV10": {"top_eV": 1.12, "reaction_energy_with_the_by_product_in_the_gas_eV": -0.27}, "notes_on_the_results": {"doubts": ["Its saddle wasn't followed down to the reactants and the products."]}}]}}, "precursor_on_a_layer_with_one_molecule_missing": {"Cu(111)": "It wasn't calculated, since this layer isn't shown to stay at any of these temperatures, by any of the methods.", "SiO₂": {"cell": "1.45 nm², with 135 atoms in the slab and its layer, 1×1 k-points and a cutoff of 540 eV", "whole_molecule": {"held_by": "no bond or hydrogen bond, going by distances", "shortest_distances_Å": {"its H to the face's O": 2.41}, "height_of_its_Zr_above_the_undisturbed_layer's_highest_heavy_atom_Å": 0.4, "bader_charge_of_the_bound_molecule_e": 0.02, "binding_energy_eV": {"r²SCAN+rVV10": -0.77, "rev-vdW-DF2": -0.69, "optB88-vdW": -1.14, "HSE06-D3(BJ)": -0.92, "ωB97M-V": -0.9, "spread": "0.45 eV (58%)"}, "vibrations": "estimated", "desorption": {"log10_prefactor_per_second_at_250_C": 19.0, "log10_rate_constant_per_second": {"r²SCAN+rVV10": [11.1, 12.6, "at once"], "rev-vdW-DF2": [12.1, "at once", "at once"], "optB88-vdW": [6.7, 9.1, 10.6], "HSE06-D3(BJ)": [9.3, 11.2, 12.4], "ωB97M-V": [9.6, 11.4, 12.6], "spread": [5.4, null, null]}}}, "fastest_reaction_by_r²SCAN+rVV10_at_250_C": {"equation": "O–H* + Zr(NMe₂)₄ → O–Zr(NMe₂)₃* + HNMe₂", "doubts": ["Some of these results are doubtful; see the notes after them."], "sort": "exchange of its NMe₂ with the face's O–H", "reaction_energy_with_the_by_product_in_the_gas_eV": {"r²SCAN+rVV10": -1.34, "rev-vdW-DF2": -1.2, "optB88-vdW": -1.58, "HSE06-D3(BJ)": -1.51, "ωB97M-V": -1.55, "spread": "0.38 eV (28%)"}, "desorption_barrier_of_the_by_product_eV": {"r²SCAN+rVV10": 0.76, "rev-vdW-DF2": 0.62, "optB88-vdW": 0.78, "HSE06-D3(BJ)": 0.62, "ωB97M-V": 0.82, "spread": "0.20 eV (26%)"}, "vibrations": "estimated", "notes_on_the_results": {"doubts": ["No barrier was found on the path to its product, so its rate is an upper limit.", "That nothing hinders its way from the gas is the learned potential's finding alone.", "The search met a form of the layer that lies 0.30 eV below the one that it was given, and its energies count from that."]}}, "log10_rate_of_the_fastest_reaction_per_site_per_second": {"r²SCAN+rVV10": [4.2, 4.1, 4.1], "rev-vdW-DF2": [4.2, 4.1, 4.1], "optB88-vdW": [4.2, 4.1, 4.1], "HSE06-D3(BJ)": [4.2, 4.1, 4.1], "ωB97M-V": [4.2, 4.1, 4.1], "spread": [0.0, 0.0, 0.0]}, "other_reactions": [{"equation": "O–[C₄H₁₂NSi]* + Zr(NMe₂)₄ → O–Zr(NMe₂)₃* + [C₄H₁₂NSi]NMe₂, where the inhibitor's group is in square brackets", "r²SCAN+rVV10": {"top_eV": 0.5, "reaction_energy_with_the_by_product_in_the_gas_eV": -0.38}, "notes_on_the_results": {"doubts": ["The search met a form of the layer that lies 0.30 eV below the one that it was given, and its energies count from that."]}}], "notes_on_the_results": {"doubts": ["The search met a form of the layer that lies 0.30 eV below the one that it was given, and its energies count from that."]}}}, "comparison": {"about": "These are calculated steps on ideal slabs, and no forecast of whether or where a film grows, even where the methods agree. A rule that we built on such steps called 22 of 50 published cases of selective deposition rightly (44%), where always saying “no selectivity” gets 25. What follows comes from the same states as the rates above. The precursor's uptake is how often an empty site gains it for at least a second. Where the bound molecule stays that long, every collision is assumed to count, less any that a calculated saddle before that state turns back. Otherwise it's the collisions times the chance of its likeliest reaction that leaves its central atom there. It has a range where a product can fall back or carry that atom off, or where the whole molecule, if it ignored its neighbours, would fill most sites but leaves within a second, as the further step that uses that state up takes a second or no time. Where r²SCAN+rVV10 has a by-product leave within that second, its calculated exit is the further step, and gives no range. By our own criterion the inhibitor stays where a lone molecule takes the layer's form within 100 s at 100 Pa, and then can't return to the gas within a second. A form that loses an H to a metal, or an acidic one to a bare metallic nitride's N or a metal's adsorbed O (whose hop to the metal is assumed), stays instead unless it's over 0.2 eV uphill in free energy, with that H adsorbed or gone as H₂ at 0.1 Pa, and always where we lack the H's energy. The layer is then taken to be complete, unless heat removes one of its molecules, or takes one over the top of a scission on a metal (other than a β hydrogen's), within a second, which may only thin it, and the precursor then has no rate. Nor has it where a form that wouldn't last crosses such a top, or loses one of two fragments other than H, sooner than it returns to the gas. Otherwise, where no form stays the surface is taken to be clean, though a few molecules may still break there, and where only another form does, whose layer wasn't calculated, the precursor has no rate. A layer is full by our own cut-off on what a further molecule gains, and a missing molecule's site is as it was before the inhibitor came. Further bonds, cross-links and reactions of a molecule's leftover ligands are left out, and only a few sorts of loss were searched. A form that has given off a by-product is assumed not to return, though on a hydroxylated oxide it might, by taking a neighbouring OH's proton.", "the_inhibitor's_fate": {"Cu(111)": {"r²SCAN+rVV10": ["has no known fate (its layer's energies and a lone molecule's disagree)", "doesn't stay", "doesn't stay"], "rev-vdW-DF2": ["doesn't stay", "doesn't stay", "doesn't stay"], "optB88-vdW": ["doesn't stay", "doesn't stay", "doesn't stay"]}, "SiO₂": {"r²SCAN+rVV10": ["stays", "stays", "stays"], "rev-vdW-DF2": ["stays", "stays", "stays"], "optB88-vdW": ["stays", "stays", "stays"], "HSE06-D3(BJ)": ["stays", "stays", "stays"], "ωB97M-V": ["stays", "stays", "stays"]}}, "log10_of_the_precursor's_uptake_on_Cu(111)_over_that_on_SiO₂": {"without the inhibitor": {"r²SCAN+rVV10": [0.0, 0.0, 0.0], "rev-vdW-DF2": [-0.1, -1.1, -2.2], "optB88-vdW": [0.0, -0.1, -0.9], "spread": [0.1, 1.1, 2.2]}}, "at_250_C": {"the inhibitor": "By r²SCAN+rVV10, on Cu(111) the inhibitor doesn't stay, and on SiO₂ it stays. On SiO₂ one more molecule would still lower the free energy, by up to 0.5 eV, so a real layer may be denser, and may block better. On SiO₂ each of its molecules keeps a reactive group on its Si, whose further reactions are left out.", "without the inhibitor": "By r²SCAN+rVV10, on Cu(111) the precursor is taken up by reacting (Zr(NMe₂)₄ → C₈H₂₃N₄Zr* + H*, by C–H scission), at about 10^4 s⁻¹. On Cu(111) that holds only if the H that it loses doesn't return. On SiO₂ the precursor is taken up by reacting (O–H* + Zr(NMe₂)₄ → O–Zr(NMe₂)₃* + HNMe₂, with further changes of bonds), at about 10^4 s⁻¹. On SiO₂ DFT didn't search for a barrier on the way to that path's start, so the rate may be too high. Its calculated uptake is within tenfold on the two by r²SCAN+rVV10 and optB88-vdW, but at least tenfold faster on SiO₂ by rev-vdW-DF2. It's over 1 s⁻¹ on both by all 3 methods."}}, "run_times": {"about": "Measured hours of all the calculations that this pair draws on, most of which other records share. A card is a GPU.", "programs": ["dft", "dft", "PET-MAD-S 1.6.0", "simple-dftd3 1.7"], "r²SCAN+rVV10": {"core_hours": 1116.6}, "rev-vdW-DF2": {"core_hours": 71.85}, "optB88-vdW": {"core_hours": 96.74}, "HSE06-D3(BJ)": {"core_hours": 55.21, "card_hours": 0.07}, "ωB97M-V": {"core_hours": 110.01, "card_hours": 0.12}, "searches, and other runs": {"core_hours": 536.95, "card_hours": 0.19}}}